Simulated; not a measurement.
{"formula": "RbNaOsO4", "space_group": "I-4", "property": "refractive index and optical absorption", "method": {"name": "r²SCAN by independent particles, moved to HSE06's gap, without excitons, local fields, phonons or spin–orbit coupling", "program": "dft", "known_error": "In our tests on 54 crystals with direct gaps over 1.2 eV, it missed the refractive index measured below the gap by 3% on average, while Abbe numbers were about a quarter too high, and absorption near the edge was often only half the measured."}, "notes": ["If p, d or f levels of Os form a band edge, spin–orbit coupling mixes them, which can brighten a weak or forbidden transition, though not one that parity forbids.", "If this gap lies between the filled and the empty d levels of Os, excitations within that shell can absorb light far below it.", "The onsets share the error of HSE06's gap. In our tests on 13 compounds of Ru, Rh or Os without moments, to which it gave under 2.3 eV, HSE06's gap was always wider than the measured one, by 0.35 eV on average.", "Coordinates of k are in the reciprocal axes of the conventional cell.", "The remaining notes are on the crystal's structure and ground state.", "The gap in r²SCAN is typically 20 to 30% too narrow, by our tests."], "values": {"refractive_index_at_long_wavelengths": 1.77, "electronic_permittivity": 3.14, "refractive_index_at_589_nm": 1.84, "refractive_index_at_589_nm_by_polarisation": {"across c": 1.93, "along c": 1.66}, "birefringence_at_long_wavelengths": 0.235, "birefringence_at_589_nm": 0.27, "abbe_number": null, "onset_of_direct_absorption_at_1_per_μm_eV": 2.75, "onset_above_band_gap_eV": 0.16, "onset_of_direct_absorption_at_10_per_μm_eV": 2.82, "direct_absorption_at_589_nm_per_μm": 0, "efficiency_of_an_ideal_solar_cell_0.5_μm_thick_by_direct_absorption_percent": 5.3}, "structure": {"cell": {"a": 6.183, "c": 7.692}, "sites": [["Rb", "2a", 0, 0, 0], ["Na", "2b", 0, 0, 0.5], ["Os", "2c", 0, 0.5, 0.25], ["O", "8g", 0.1391, 0.2661, 0.3232]], "relaxed_in": "r²SCAN", "starting_structure": "a calculated one from the Alexandria database"}, "ground_state": {"method": "r²SCAN", "program": "dft", "energy_above_hull_meV_per_atom": 95, "magnetic_order": "none"}, "notes_on_the_results": {"notes": ["Every transition is moved up by 1.11 eV, which makes the least direct gap 2.75 eV, as in HSE06. The band gap in HSE06 is 2.59 eV, and without phonons nothing is absorbed between the two.", "The transition across r²SCAN's least direct gap, at the zone-boundary point k = (0, 0, 1), is weak: its Kane energy 2|p|²/m is 0.03 eV, as a mean over polarisations (0.00 across c and 0.10 along c). The first transition at that point whose mean Kane energy is 1 eV or more lies 2.33 eV higher. But absorption is strong just above that gap, so the transition across the least direct gap doesn't describe the edge.", "The polarisations' onsets lie close together: their spread, from where one reaches 1 per μm to where all do, is 0.02 eV.", "Up to 10 eV, the mean ε₂, smoothed by 0.1 eV, has 5 peaks, of which the lowest in energy and the most prominent are 1.2 at 3.2 eV, 5.3 at 5.3 eV, 4.8 at 6.5 eV and 5.6 at 7.2 eV.", "The mean index rises by 0.0953 from 656 to 486 nm, for an Abbe number of 8.9, which doesn't count, since the crystal absorbs at or near those wavelengths.", "Sunlight (AM1.5G) offers 5.2 mA/cm² above the band gap of 2.59 eV, of which a film 500 nm thick on a mirror, with no reflection at its front, absorbs 2.5 by direct transitions. With only the radiative loss of a perfect absorber with that gap, a film's efficiency would be 5.3%."]}, "run_times": {"this_property": ["HSE06 single point with band energies (7 atoms, 108 k-points, bands at 2 k-points): 16 s on 16 vCPUs (Intel Xeon).", "r²SCAN single point with independent-particle optics (7 atoms, 5×5×5 k-mesh, 63 bands, k·p interpolation between the k-points): 32 s on 4 vCPUs (Intel Xeon).", "r²SCAN single point with independent-particle optics (7 atoms, 5×5×5 k-mesh, 1 k-point for the optics, 18 empty bands): 13 s on 4 vCPUs (Intel Xeon).", "Together these used 7.3 vCPU-minutes."]}}